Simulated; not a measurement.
{"formula": "BaSr2CaTe4", "space_group": "P2/m", "property": "band gap under pressure", "method": {"name": "r²SCAN+rVV10, from cells of slightly less and more volume with the shape and atoms relaxed, at 0 K", "program": "dft", "known_error": "In our tests of r²SCAN on nine mostly stiff crystals without moments, the gap's dE/d ln V was on average 1.0 eV from the measured one and its dE/dP 7 meV per GPa, though a soft crystal's error per GPa can be many times that."}, "notes": ["The slopes leave out spin–orbit coupling, which can change them.", "The remaining notes are on the crystal's structure and ground state.", "The gap in r²SCAN+rVV10 is typically 20 to 30% too narrow, by our tests.", "With spin–orbit coupling a gap in r²SCAN+rVV10 is usually too narrow, so it needn't be nearer the real one than the gap without."], "structure": {"cell": {"a": 8.187, "b": 4.727, "c": 8.194, "beta": 109.44}, "sites": [["Ba", "1a", 0, 0, 0], ["Sr", "1e", 0.5, 0.5, 0], ["Sr", "1g", 0.5, 0, 0.5], ["Ca", "1f", 0, 0.5, 0.5], ["Te", "2m", 0.2461, 0, 0.7374], ["Te", "2n", 0.2547, 0.5, 0.2632]], "relaxed_in": "r²SCAN+rVV10", "starting_structure": "a calculated one from the Alexandria database"}, "values": {"gap_slope_with_pressure_meV_per_GPa": -67.5, "gap_slope_with_log_volume_eV": 2.46, "least_direct_gap_slope_with_log_volume_eV": 2.46, "hydrostatic_bulk_modulus_GPa": 36.4}, "ground_state": {"method": "r²SCAN+rVV10", "program": "dft", "energy_above_hull_meV_per_atom": 29, "band_gap_eV": 1.95, "band_gap_with_spin_orbit_eV": 1.68, "magnetic_order": "none"}, "notes_on_the_results": {"notes": ["With 2% less and more volume (steps of 0.02 in ln V), and the shape and atoms relaxed, the pressure changes by +0.76 and −0.70 GPa, which is a bulk modulus of 36.4 GPa. Each 1% of volume changes a by 0.34%, b by 0.34% and c by 0.33%, and the angles too.", "The r²SCAN+rVV10 gap changes by −50 meV when squeezed and by +48 meV when stretched, so dE/d ln V is 2.46 eV and dE/dP is −67.5 meV per GPa.", "The gap stays direct, so the least direct gap has nearly the same slope."]}, "run_times": {"this_property": ["r²SCAN+rVV10 relaxation in a fixed cell, 7 runs (8 atoms, 120 k-points): from 8 s (1 step) to 13 s (3 steps) on 16 vCPUs (AMD EPYC), summing to 72 s.", "r²SCAN+rVV10 single point with band energies, 3 runs (8 atoms, 32 k-points, bands at 56 k-points): 9 s each on 16 vCPUs (AMD EPYC), summing to 27 s.", "Together these used 26 vCPU-minutes."]}}